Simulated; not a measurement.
{"formula": "In2PoS4", "space_group": "I4/m", "property": "refractive index and optical absorption", "method": {"name": "r²SCAN+rVV10 by independent particles, moved to HSE06's gap, without excitons, local fields, phonons or spin–orbit coupling", "program": "dft", "known_error": "In our tests on 54 crystals with direct gaps over 1.2 eV, it missed the refractive index measured below the gap by 3% on average, while Abbe numbers were about a quarter too high, and absorption near the edge was often only half the measured."}, "notes": ["If p, d or f levels of Po form a band edge, spin–orbit coupling mixes them, which can brighten a weak or forbidden transition, though not one that parity forbids.", "The onsets share the error of HSE06's gap. In our tests on 150 semiconductors to which it gave 1 to 4 eV, HSE06 missed the measured gap by 0.3 eV on average, and was up to about 1 eV too narrow in ionic ones.", "Coordinates of k are in the reciprocal axes of the conventional cell.", "The remaining notes are on the crystal's structure and ground state.", "Nearly all the compounds of Po from which the hull is built are copies of like elements' compounds, so a missing competing phase is likelier than usual."], "caution": "Some of these results are doubtful; see the notes after them.", "values": {"refractive_index_at_long_wavelengths": 2.67, "electronic_permittivity": 7.12, "refractive_index_at_589_nm": 2.92, "refractive_index_at_589_nm_by_polarisation": {"across c": 3.07, "along c": 2.58}, "birefringence_at_long_wavelengths": 0.347, "birefringence_at_589_nm": 0.488, "abbe_number": null, "onset_of_direct_absorption_at_1_per_μm_eV": 2.67, "onset_above_band_gap_eV": 0.45, "onset_of_direct_absorption_at_10_per_μm_eV": 3.16, "direct_absorption_at_589_nm_per_μm": 0, "efficiency_of_an_ideal_solar_cell_0.5_μm_thick_by_direct_absorption_percent": 7.7}, "structure": {"cell": {"a": 7.396, "c": 6.743}, "sites": [["In", "4d", 0, 0.5, 0.25], ["Po", "2a", 0, 0, 0], ["S", "8h", 0.1798, 0.3283, 0]], "relaxed_in": "r²SCAN+rVV10", "starting_structure": "a guess, made by putting other elements into another crystal's structure, with its cell estimated from like compounds, by learned potentials and a fit to DFT's volumes"}, "ground_state": {"method": "r²SCAN+rVV10", "program": "dft", "energy_above_hull_meV_per_atom": 14, "magnetic_order": "none"}, "notes_on_the_results": {"notes": ["Every transition is moved up by 0.52 eV, which makes the least direct gap 2.58 eV, as in HSE06. The band gap in HSE06 is 2.21 eV, and without phonons nothing is absorbed between the two.", "The transition across r²SCAN+rVV10's least direct gap, at a point near k = (0.32, 0.19, 0), is forbidden or nearly so: its Kane energy 2|p|²/m is under 0.01 eV. The first transition at that point whose mean Kane energy is 1 eV or more lies 0.59 eV higher.", "The polarisations' onsets lie close together: their spread, from where one reaches 1 per μm to where all do, is 0.05 eV.", "Up to 10 eV, the mean ε₂, smoothed by 0.1 eV, has peaks of 15 at 4.4 eV and 8.1 at 7.8 eV.", "The mean index rises by 0.2815 from 656 to 486 nm, for an Abbe number of 6.8, which doesn't count, since the crystal absorbs at or near those wavelengths.", "Sunlight (AM1.5G) offers 10.4 mA/cm² above the band gap of 2.21 eV, of which a film 500 nm thick on a mirror, with no reflection at its front, absorbs 4.4 by direct transitions. With only the radiative loss of a perfect absorber with that gap, a film's efficiency would be 7.7%. With so indirect a gap a real film also absorbs with a phonon's help, as silicon does, and could be far more efficient.", "Spin–orbit coupling, which is left out, widens the least direct gap by 0.31 eV, and may move the onsets by as much.", "The remaining notes are on the crystal's structure and ground state.", "Spin–orbit coupling narrows the gap in r²SCAN+rVV10 little, if at all. In our tests on such compounds of Pb, Bi or Po, that gap was typically 20 to 30% narrower than HSE06's, which may itself be too wide."]}, "run_times": {"this_property": ["HSE06 single point with band energies (7 atoms, 45 k-points, bands at 11 k-points): 19 s on 16 vCPUs (Intel Xeon).", "r²SCAN+rVV10 single point with independent-particle optics, 2 runs (7 atoms, 96 k-points): 32 s (1 k-point for the optics, 14 empty bands) and 4.1 min (34 empty bands, k·p interpolation between the k-points) on 4 vCPUs (Intel Xeon).", "Together these used 24 vCPU-minutes."]}}